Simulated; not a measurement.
{"formula": "Au(O2)F", "space_group": "C222_1", "property": "lattice thermal conductivity", "of": {"temperature_K": 300}, "method": {"name": "harmonic phonons by finite displacements in r²SCAN+rVV10", "program": "Our DFT code for the forces and phonopy 4.13 for the interpolation, with our own scripts for the force constants and sums", "known_error": "In our tests of r²SCAN, 11 of 136 crystals with a measured structure had an imaginary mode, and in 7 crystals whose lowest mode was at 20i to 73i cm⁻¹, VASP's lay within 9 cm⁻¹ of it."}, "notes": ["Wavevectors q are in the reciprocal axes of the conventional cell.", "The values leave out spin–orbit coupling."], "caution": "The crystal's structure or ground state is in some doubt; see the notes after the results.", "values": {"conductivity_W_per_m_K": null}, "structure": {"cell": {"a": 6.755, "b": 7.64, "c": 4.171}, "sites": [["Au", "4a", 0.2246, 0, 0], ["O", "8c", 0.0952, 0.3643, 0.7847], ["F", "4b", 0, 0.1277, 0.25]], "relaxed_in": "r²SCAN+rVV10", "starting_structure": "a calculated one from the Alexandria database"}, "ground_state": {"method": "r²SCAN+rVV10", "program": "our DFT code", "energy_above_hull_meV_per_atom": 145, "magnetic_order": "none"}, "notes_on_the_results": {"notes": ["No conductivity was calculated, since the Boltzmann equation needs every phonon to be real.", "There are imaginary modes at 1 of the 6 wavevectors that were calculated. The lowest calculated mode is 27i cm⁻¹ at the zone-boundary point q = (1, 0, 0). It has 55% of its kinetic energy on O and 39% on F. So the crystal would distort at 0 K, unless zero-point motion prevents it. Heat can make such a structure stable, which harmonic phonons can't show.", "The remaining notes are on the crystal's structure and ground state.", "In our tests on compounds of Rh, Ir, Pd, Pt or Au with oxygen or a halogen, so narrow a gap in r²SCAN+rVV10 was typically 45 to 65% narrower than HSE06's, which may itself be too wide."]}, "run_times": {"this_property": ["Our DFT code, r²SCAN+rVV10 single point (8 atoms, 256 k-points): 21 s on 4 vCPUs (Intel Xeon).", "Our DFT code, r²SCAN+rVV10 single point, 57 runs: from 6 s (8 atoms, 256 k-points) to 30 s (16 atoms, 128 k-points) on 16 vCPUs, summing to 15 min.", "Our DFT code, r²SCAN DFPT permittivity and Born charges with their ground state (8 atoms, 200 k-points, further k-points of its own for the field's response): 36 s on 16 vCPUs (Intel Xeon).", "phonopy, phonon spectrum and thermal properties from given force constants (8 atoms): 2 s on 4 vCPUs (AMD EPYC).", "phonopy, phonon density of states from given force constants (8 atoms): 2 s on 4 vCPUs (AMD EPYC).", "Together these used 4.2 vCPU-hours."]}}